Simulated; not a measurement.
{"formula": "La3PtGa3", "space_group": "Imm2", "property": "Bader charges", "method": {"name": "r²SCAN, with Bader's analysis of the density", "program": "our DFT code", "known_error": "In our tests on over 100 crystals, our DFT code's and VASP's mean charges of an element differed by 0.01 e in the median, and by about 0.3 e at most, in perchlorates, where our DFT code's match a calculation with all the electrons."}, "notes": ["Sites are numbered by element in the order of the structure's list, and are given only where an element's atoms differ by 0.05 e or more.", "A Bader charge is not an oxidation state: in a salt it's usually smaller, and in an alloy it also counts how the atoms share the space.", "Our own script averages the atoms' charges, and gives any maximum of the density on a bond between two like atoms of a non-metal or metalloid to those atoms.", "Electrons between the atoms, as in an electride, count as an atom's unless the density has a maximum there.", "The values leave out spin–orbit coupling."], "caution": "The crystal's structure or ground state is in some doubt; see the notes after the results.", "structure": {"cell": {"a": 4.424, "b": 4.375, "c": 18.854}, "sites": [["La", "2a", 0, 0, 0], ["La", "2a", 0, 0, 0.3672], ["La", "2b", 0, 0.5, 0.1816], ["Pt", "2b", 0, 0.5, 0.6114], ["Ga", "2a", 0, 0, 0.5434], ["Ga", "2a", 0, 0, 0.8217], ["Ga", "2b", 0, 0.5, 0.7448]], "relaxed_in": "r²SCAN", "starting_structure": "a calculated one from the Alexandria database"}, "values": {"mean_charges_e": {"La": 1.36, "Pt": -1.56, "Ga": -0.84}, "charges_of_unlike_sites_e": {"La1": 1.29, "La2": 1.24, "La3": 1.55, "Ga1": -0.7, "Ga2": -1.19, "Ga3": -0.62}, "mean_basin_volumes_Å3": {"La": 25.5, "Pt": 28.4, "Ga": 25.8}}, "ground_state": {"method": "r²SCAN", "program": "our DFT code", "energy_above_hull_meV_per_atom": 79, "magnetic_order": "ferromagnetic", "kind_of_order_is_decided_in_this_method": false}, "notes_on_the_results": {"notes": ["The remaining notes are on the crystal's structure and ground state.", "The magnetic order is undecided, since the lowest states are too close to rank with confidence. DFT often gives a metal weak moments that the real one lacks, so this one's may not be real."]}, "run_times": {"this_property": ["Our DFT code, r²SCAN single point with Bader charges (7 atoms, 512 k-points, spin-polarised): 82 s on 16 vCPUs (AMD EPYC)."]}}